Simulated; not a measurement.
{"formula": "YbCuW2O8", "space_group": "P2/c", "property": "electric field gradients and quadrupole couplings", "method": {"name": "r²SCAN", "program": "dft", "known_error": "In our tests on 74 crystals, none a known magnet or with a U, 83 quadrupole couplings lay typically 10% from the measured ones, but small ones can be far off, and in four salts with nearly degenerate d orbitals Fe's Mössbauer splittings were mostly 1.6 to 3 times too large."}, "notes": ["The gradients are for atoms at rest. Vzz is the tensor's principal value of largest size. A coupling is the size of eQVzz/h, for the isotope's tabulated quadrupole moment Q (Stone, IAEA, INDC(NDS)-0833, 2021). A site's number counts its element's sites in the structure's order.", "Spin–orbit coupling is left out, which can move the gradients at and beside Yb and W. In our tests it moved some heavy elements' by next to nothing, and Bi's in Bi₂Se₃ by over half.", "We haven't compared a gradient at W with measurement, so the known error doesn't cover it.", "The gradients are those of the magnetic state, whose order, uneven filling of the orbitals or slight distortion can give a site a gradient or an asymmetry that the structure's symmetry forbids. Where it makes a site's atoms differ, the largest is given. An NQR line leaves out the hyperfine field of that order, which would split it.", "The remaining notes are on the crystal's structure and ground state.", "r²SCAN binds trivalent Yb too weakly, by about 0.6 eV for each Yb atom beyond its usual error, and divalent YbCl₂ by 0.4, in our tests against measurement. It also puts Yb's filled 4f levels too high, which narrows the gap of a compound of divalent Yb or closes it.", "r²SCAN can give a metal moments that are too large, or that the real one lacks, and can choose the wrong order."], "caution": "Some of these results are doubtful; see the notes after them.", "values": {"sites": {"Yb": {"Vzz_1e21_V_per_m2": null}, "Cu": {"Vzz_1e21_V_per_m2": 4.96, "asymmetry": 0.19, "Vzz_axis": "at 15° to its shortest bond (to O)", "isotope": "63Cu", "quadrupole_coupling_size_MHz": 26.4, "highest_NQR_line_MHz": 13.3}, "W": {"Vzz_1e21_V_per_m2": 22.8, "asymmetry": 0.7}, "O1": {"Vzz_1e21_V_per_m2": -3.7, "asymmetry": 0.88, "isotope": "17O", "quadrupole_coupling_size_MHz": 2.29, "highest_NQR_line_MHz": 0.617}, "O2": {"Vzz_1e21_V_per_m2": -1.6, "asymmetry": 0.38, "isotope": "17O", "quadrupole_coupling_size_MHz": 0.992, "highest_NQR_line_MHz": 0.29}, "O3": {"Vzz_1e21_V_per_m2": 2.69, "asymmetry": 0.87, "isotope": "17O", "quadrupole_coupling_size_MHz": 1.66, "highest_NQR_line_MHz": 0.45}, "O4": {"Vzz_1e21_V_per_m2": 2.85, "asymmetry": 0.95, "isotope": "17O", "quadrupole_coupling_size_MHz": 1.77, "highest_NQR_line_MHz": 0.471}}}, "structure": {"cell": {"a": 4.956, "b": 5.938, "c": 10.873, "beta": 114.53}, "sites": [["Yb", "2e", 0, 0.1738, 0.25], ["Cu", "2f", 0.5, 0.7785, 0.25], ["W", "4g", 0.2391, 0.3246, 0.9868], ["O", "4g", 0.1567, 0.4103, 0.61], ["O", "4g", 0.2169, 0.1326, 0.1084], ["O", "4g", 0.2767, 0.1421, 0.8623], ["O", "4g", 0.345, 0.3898, 0.4033]], "relaxed_in": "r²SCAN", "starting_structure": "a measured one from the Crystallography Open Database"}, "ground_state": {"method": "r²SCAN", "program": "dft", "energy_above_hull_meV_per_atom": 0, "magnetic_order": "ferromagnetic", "kind_of_order_is_decided_in_this_method": false}, "notes_on_the_results": {"notes": ["In 10²¹ V/m², Vzz comes out as −8.65 (asymmetry 0.77) at Yb. That isn't given as a value, since the f shell may be partly filled, and this calculation can't be relied on for which of its orbitals are filled.", "By Löwdin's projections, Cu's d orbitals hold 9.57 electrons, and dxy + dx²−y² − (dxz + dyz)/2 − dz² is +0.24, with z along the axis of Vzz. These counts move charge from anions to cations, so they compare only between sites with like neighbours, and to about 0.03 electron. A positive imbalance makes Vzz more positive, but uneven p orbitals, which aren't counted, often outweigh it.", "At W, O1, O2, O3 and O4, a coarser mesh of k-points may change the gradient by up to a quarter, or by 0.04 × 10²¹ V/m² where it is small.", "Where the asymmetry is near 1, Vzz's sign and axis say little.", "The remaining notes are on the crystal's structure and ground state.", "The magnetic order is undecided, since the lowest states are too close to rank with confidence.", "The ground state's Fermi level lies about 0.2 eV below a gap of about 1.3 eV, with 2 holes between them for every 24 atoms.", "With an open 4f shell on Yb, the crystal may really have a gap: in our tests r²SCAN left none in NaYbS₂, to which HSE06 gave 2.2 eV."]}, "run_times": {"this_property": ["r²SCAN single point with electric field gradients, 2 runs (24 atoms, spin-polarised): 7.0 min (300 k-points) and 9.7 min (702 k-points) on 32 vCPUs (AMD EPYC).", "r²SCAN single point (24 atoms, 384 k-points, spin-polarised): 6.3 min on 16 vCPUs (AMD EPYC).", "Together these used 11 vCPU-hours."]}}